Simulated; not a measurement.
{"formula": "Rb2LiIrF6", "space_group": "Fm-3m", "property": "orbital make-up of the electronic states", "method": {"name": "r²SCAN, with Löwdin's projections of the states", "program": "our DFT code", "known_error": "In our tests on 61 crystals, our DFT code and VASP agreed within 0.05 eV on a centre and 1 point on a share nine times in ten, but another choice of orbitals often changes a share by 10 to 60% of itself, and typically moves a centre by 0.1 eV, or by 0.3 for an early metal's d and 0.7 for a metal's p."}, "notes": ["Our DFT code projects the states on free atoms' orbitals, made orthogonal by Löwdin's method, and our own script averages over energy, so counts and shares are approximate.", "A shell's centre is the mean energy of the middle 80% of its filled states, over all its element's atoms, and its marks are the means around their 10% and 90% points. Its count includes its share of the bonds, so a formally empty shell has one too.", "What a shell has below the lowest energy that is counted, as in the 2s bands of N, O and F, is left out, so its count can be short.", "Energies are from the valence-band top, and states are counted down to −12 eV, or −17 for Rb 4p. A shell may have gaps between its marks, so its centre is a mean and needn't be a level. Weight in a distant band can pull a mark far out, and the centre too.", "The shares of the highest filled and the lowest empty state are means over any states that are degenerate with them. Those within 0.3 eV can differ, since a flatter band nearby can outweigh that state.", "The rest of the states lies in shells that aren't named, such as most elements' outer s, or in no orbital, as between the atoms. Most metals' empty p shells aren't projected on, so their neighbours' counts and shares take in part of that weight.", "These states are calculated without spin–orbit coupling, which would split Ir 5d and Rb 4p.", "The remaining notes are on the crystal's structure and ground state.", "In our tests on compounds of Rh, Ir, Pd, Pt or Au with oxygen or a halogen, the gap in r²SCAN was typically 30 to 50% narrower than HSE06's, which may itself be too wide.", "With spin–orbit coupling a gap in r²SCAN is usually too narrow, so it needn't be nearer the real one than the gap without."], "values": {"filled_shells": {"Rb 4p": {"electrons_per_atom": 6.0, "centre_eV": -9.6, "lower_mark_eV": -9.8, "upper_mark_eV": -8.8}, "Ir 5d": {"electrons_per_atom": 7.0, "centre_eV": -1.84, "lower_mark_eV": -6.4, "upper_mark_eV": 0.0}, "F 2p": {"electrons_per_atom": 5.7, "centre_eV": -4.71, "lower_mark_eV": -6.5, "upper_mark_eV": -3.4}}, "shares_within_0.3_eV_of_the_valence_band_top_percent": {"Ir 5d": 76, "F 2p": 23, "the rest": 1}, "shares_within_0.3_eV_of_the_conduction_band_bottom_percent": {"Ir 5d": 69, "F 2p": 24, "the rest": 7}, "shares_of_the_highest_filled_state_percent": {"Ir 5d": 74, "F 2p": 26}, "shares_of_the_lowest_empty_state_percent": {"Ir 5d": 69, "F 2p": 20, "the rest": 10}}, "structure": {"cell": {"a": 8.245}, "sites": [["Rb", "8c", 0.25, 0.25, 0.25], ["Li", "4a", 0, 0, 0], ["Ir", "4b", 0.5, 0.5, 0.5], ["F", "24e", 0.2544, 0, 0]], "relaxed_in": "r²SCAN", "starting_structure": "a calculated one from the Materials Project"}, "ground_state": {"method": "r²SCAN", "program": "our DFT code", "energy_above_hull_meV_per_atom": 8, "magnetic_order": "none"}, "notes_on_the_results": {"notes": ["The highest energy at which Rb 4p holds most of the states is −9.29 eV, and the next band begins 2.15 eV above that."]}, "run_times": {"this_property": ["Our DFT code, r²SCAN single point with density of states (10 atoms, 6×6×6 k-mesh, 12×12×12 k-mesh for the density of states): 4 s on 16 vCPUs (AMD EPYC)."]}}